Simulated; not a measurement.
{"formula": "Pd8Cu2Se", "space_group": "Immm", "property": "relaxed structure and formation energy", "method": {"name": "r²SCAN", "program": "dft", "known_error": "On alloys and other crystals with few anions or none in our tests, it missed measured formation enthalpies by 0.05 eV per atom and volumes by 1.5% on average. Its competing phases and elements may have used any of our builds. Put on one zero, their energies agreed within 0.13 meV per atom in nine of ten, but about one magnetic run in fifty ended in another state."}, "notes": ["A learned potential took the relaxation's first steps, and DFT finished it. No distortion of lower symmetry was looked for, except any that an order of spins or orbitals brings, so the crystal may be unstable against one.", "The hull is built from a list of measured and predicted phases of these elements, in the same method. Most of those were relaxed by a learned potential and then loosely by DFT, which in a few left the potential's cell as it was.", "In our tests the cohesive energies of 22 transition metals missed by 0.4 eV per atom on average, and a compound carries its elements' errors in proportion.", "The states at the Fermi level are averaged over about 0.1 eV.", "A label such as Pd1 counts that element's sites, in the structure's order.", "The formation energy is relative to fcc Pd (ferromagnetic in r²SCAN, unlike the real metal; the moments lower that metal by about 10 meV per Pd atom), fcc Cu and trigonal Se.", "Our list of phases has no other structure of this formula, so none was compared."], "values": {"formation_energy_eV_per_atom": -0.065, "energy_above_hull_meV_per_atom": 59, "cohesive_energy_eV_per_atom": 3.98, "band_gap_eV": 0.0, "states_at_fermi_level_per_eV_per_atom": 0.59, "unenhanced_sommerfeld_coefficient_mJ_per_K2_per_mol_of_atoms": 1.39, "density_g_per_cm3": 10.63, "volume_Å3_per_atom": 15.01, "magnetic_order": "none", "dimensions_of_bonding": 3, "is_polar": false, "nearest_neighbours_Å": {"Pd–Se": 2.41, "Pd–Cu": 2.65, "Pd–Pd": 2.65}, "neighbours": {"Pd1": "2 Se at 2.65 Å, 8 Pd at 2.70 to 2.94 Å and 2 Cu at 2.77 Å", "Pd2": "8 Pd (2 at 2.65, 4 at 2.71 and 2 at 2.83 Å) and 4 Cu (2 at 2.80 and 2 at 2.85 Å) [anticuboctahedron]", "Pd3": "1 Se at 2.41 Å, 3 Cu (2 at 2.65 and 1 at 2.72 Å) and 7 Pd at 2.65 to 2.94 Å", "Cu": "12 Pd at 2.65 to 2.85 Å [anticuboctahedron]", "Se": "8 Pd (4 at 2.41 and 4 at 2.65 Å)"}, "lowest_mixture_of_other_formulas": [{"formula": "Pd4Se", "space_group": "P-42_1c", "share_of_atoms": 0.455, "formation_energy_eV_per_atom": -0.174, "structure_is_from": "the Materials Project"}, {"formula": "PdCu", "space_group": "Pm-3m", "share_of_atoms": 0.364, "formation_energy_eV_per_atom": -0.124, "structure_is_from": "the Materials Project"}, {"formula": "Pd", "share_of_atoms": 0.182}], "energy_above_that_mixture_meV_per_atom": 59}, "structure": {"cell": {"a": 4.448, "b": 5.598, "c": 13.264}, "sites": [["Pd", "4g", 0, 0.2588, 0], ["Pd", "4i", 0, 0, 0.1836], ["Pd", "8l", 0, 0.24, 0.3555], ["Cu", "4j", 0.5, 0, 0.3177], ["Se", "2b", 0, 0.5, 0.5]], "relaxed_in": "r²SCAN", "before_relaxation": {"source": "a calculated one from the Alexandria database", "space_group": "C2/m", "cell": {"a": 14.503, "b": 4.492, "c": 5.671, "beta": 112.4}, "sites": [["Pd", "4i", 0.1405, 0, 0.4078], ["Pd", "4i", 0.1473, 0, 0.8931], ["Pd", "4i", 0.3168, 0, 0.8085], ["Pd", "4i", 0.4974, 0, 0.256], ["Cu", "4i", 0.3171, 0, 0.3181], ["Se", "2a", 0, 0, 0]]}}, "notes_on_the_results": {"notes": ["The crystal's relaxation began in space group C2/m with 11 atoms in the primitive cell, and ended within 0.03 Å of the higher symmetry of space group Immm.", "No lower state came from starting with parallel spins."]}, "run_times": {"relaxation_and_ground_state": ["The learned potential PET-MAD, first guess at the structure, which DFT may not use (11 atoms): 12 s on 4 vCPUs (AMD EPYC).", "r²SCAN single point, 2 runs (11 atoms): 24 s (200 k-points, light settings) and 31 s (60 k-points, spin-polarised) on 4 vCPUs (Intel Xeon).", "r²SCAN single point, 2 runs (11 atoms, 200 k-points, spin-polarised, light settings): 5 to 22 s each on 16 vCPUs.", "r²SCAN relaxation, 2 runs (11 atoms): 20 s (243 k-points, 6 steps) and 30 s (540 k-points, 5 steps) on 16 vCPUs (Intel Xeon).", "r²SCAN single point with band energies (11 atoms, 315 k-points, bands at 372 k-points): 26 s on 16 vCPUs (Intel Xeon).", "Together these used 32 vCPU-minutes."]}}